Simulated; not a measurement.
{"formula": "BiBr", "space_group": "C2/m", "property": "relaxed structure and formation energy", "method": {"name": "r²SCAN+rVV10", "program": "dft", "known_error": "On crystals of molecules or chains in our tests, it missed measured formation enthalpies by 0.07 eV per atom and volumes by 3% on average. Its competing phases and elements may have used any of our builds. Put on one zero, their energies agreed within 0.13 meV per atom in nine of ten, but about one magnetic run in fifty ended in another state."}, "notes": ["The hull is built from a list of measured and predicted phases of these elements, in the same method. Most of those were relaxed by a learned potential and then loosely by DFT, which in a few left the potential's cell as it was.", "Without spin–orbit coupling, which lowers free atoms of Tl, Pb, Bi and Po, the cohesive energy is too high.", "A label such as Bi1 counts that element's sites, in the structure's order.", "Without spin–orbit coupling, the gap in r²SCAN+rVV10 of a compound of Pb, Bi or Po can be far wider than the real one, as it is in PbTe and Bi₂Te₃.", "With spin–orbit coupling a gap in r²SCAN+rVV10 is usually too narrow, so it needn't be nearer the real one than the gap without."], "values": {"formation_energy_eV_per_atom": -0.529, "energy_above_hull_meV_per_atom": 13, "cohesive_energy_eV_per_atom": 2.54, "band_gap_eV": 0.74, "gap_is_direct": true, "least_direct_gap_eV": 0.74, "density_g_per_cm3": 6.92, "volume_Å3_per_atom": 34.65, "magnetic_order": "none", "formation_energy_with_spin_orbit_eV_per_atom": -0.496, "band_gap_with_spin_orbit_eV": 0.0, "states_at_fermi_level_with_spin_orbit_per_eV_per_atom": null, "dimensions_of_bonding": 1, "is_polar": false, "nearest_neighbours_Å": {"Bi–Br": 2.91, "Bi–Bi": 3.0}, "neighbours": {"Bi1 and Bi4": "4 Br at 2.91 to 2.93 Å and 1 Bi at 3.05 Å [BiBr₄, flat, with angles of 87, 93, 178 and 179°]", "Bi2 and Bi3": "3 Bi at 3.00 to 3.05 Å [trigonal pyramid]", "Br1, Br2, Br3 and Br4": "2 Bi at 2.91 to 2.93 Å (93° apart)"}, "lowest_mixture_of_other_formulas": [{"formula": "BiBr3", "space_group": "C2/m", "share_of_atoms": 0.667, "formation_energy_eV_per_atom": -0.814, "structure_is_from": "the Materials Project"}, {"formula": "Bi", "share_of_atoms": 0.333}], "energy_above_that_mixture_meV_per_atom": 13}, "measured": ["Measured at an unlisted temperature: a = 13.064 Å, b = 4.338 Å, c = 20.061 Å and β = 107.42° (Zeitschrift für anorganische und allgemeine Chemie 438, 53, 1978; COD 1528272). The relaxed volume is 2.2% larger. In the measured cell, the relaxed fractional coordinates put every atom within 0.25 Å of its measured place.", "The measured band gap is about 0.26 eV, which band bending by the tip may have widened, at 4.2 K, by scanning tunnelling spectroscopy, on a single crystal, taken here to be of the form with space group C2/m (Hossain et al., arXiv:2312.09487, 2023).", "The measured topological class is that of a topological crystalline insulator, a higher-order topological insulator, at 30 K, by angle-resolved photoemission, on a single crystal (Zhao et al., arXiv:2311.02893, 2023).", "A measured gap includes the effects of vibrations and of spin–orbit coupling, which usually narrow it, and an optical one is lower again by the exciton's binding. Where the gap is indirect, a value that isn't said to be direct or indirect may be the lowest direct gap.", "Measured: band gap 0.22 eV (infrared absorption at room temperature).", "Measured: band gap 0.26 eV (4.2 K, scanning tunnelling spectroscopy away from step edges).", "Measured: volume 33.90 Å³/atom (diffraction)."], "structure": {"cell": {"a": 13.512, "b": 4.234, "c": 20.27, "beta": 107.04}, "sites": [["Bi", "4i", 0.0757, 0, 0.3469], ["Bi", "4i", 0.17, 0, 0.9972], ["Bi", "4i", 0.1725, 0, 0.5031], ["Bi", "4i", 0.2074, 0, 0.1528], ["Br", "4i", 0.1364, 0, 0.8145], ["Br", "4i", 0.2972, 0, 0.6858], ["Br", "4i", 0.4443, 0, 0.3736], ["Br", "4i", 0.4486, 0, 0.8817]], "relaxed_in": "r²SCAN+rVV10", "before_relaxation": {"source": "a measured one from the Crystallography Open Database", "space_group": "C2/m", "cell": {"a": 13.064, "b": 4.338, "c": 20.061, "beta": 107.42}, "sites": [["Bi", "4i", 0.0664, 0, 0.3499], ["Bi", "4i", 0.1675, 0, 0.9951], ["Bi", "4i", 0.1734, 0, 0.507], ["Bi", "4i", 0.2049, 0, 0.1522], ["Br", "4i", 0.1356, 0, 0.8136], ["Br", "4i", 0.3117, 0, 0.6898], ["Br", "4i", 0.4369, 0, 0.3836], ["Br", "4i", 0.4549, 0, 0.8896]]}}, "notes_on_the_results": {"notes": ["DFT reaches this structure both by itself and after a learned potential has taken the relaxation's first steps. No distortion of lower symmetry was looked for, except any that an order of spins or orbitals brings, so the crystal may be unstable against one.", "The values with spin–orbit coupling rest on a further run, with no atom moved. All the others leave it out. In our tests on four compounds of Pb, formation energies lay 0.12 eV per atom below measured enthalpies on average without the coupling, and 0.03 below with it. Its states at the Fermi level have no value with spin–orbit coupling, since the mesh of k-points doesn't resolve so few.", "Through their 4 Br, Bi1 and Bi4 each share edges with 2 Bi.", "The strongest bonds, judged by their lengths, form chains, and the shortest contact between those is Bi–Br at 3.66 Å.", "The formation energy is relative to rhombohedral Bi and solid Br₂.", "Another structure of this formula, in space group C2/m too, lies 3 meV per atom above the crystal, which counts as a tie, and has nearly the same volume.", "No moments survive from a start with parallel spins.", "The band gap is direct, at the zone-boundary point k = (1, 0, 0). Here k is in the reciprocal axes of the conventional cell.", "With spin–orbit coupling any gap is at most 0.05 eV."]}, "run_times": {"relaxation_and_ground_state": ["r²SCAN+rVV10 single point, 2 runs (16 atoms, 24 k-points, spin-polarised): 7 to 10 s each on 16 vCPUs (AMD EPYC).", "r²SCAN+rVV10 single point (16 atoms, 15 k-points): 8 s on 4 vCPUs (AMD EPYC).", "r²SCAN+rVV10 relaxation, 4 runs (16 atoms): from 11 s (40 k-points, 5 steps) to 16 s (90 k-points, 2 steps) on 16 vCPUs (AMD EPYC), summing to 51 s.", "r²SCAN+rVV10 single point with band energies, 3 runs (16 atoms, 24 k-points): from 7 s (bands at 12 k-points) to 13 s (bands at 68 k-points) on 16 vCPUs (AMD EPYC), summing to 27 s.", "r²SCAN+rVV10+SOC single point with band energies (16 atoms, 15 k-points, bands at 10 k-points): 19 s on 16 vCPUs (AMD EPYC).", "r²SCAN+rVV10+SOC single point with density of states (16 atoms, 48 k-points, 384-point k-mesh for the density of states): 7.4 min on 16 vCPUs (AMD EPYC).", "Together these used 2.5 vCPU-hours."]}}